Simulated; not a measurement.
{"film": "amorphous In–Zn oxide (In:Zn = 1:3)", "atoms_in_a_cell": {"In": 18, "Zn": 54, "O": 81}, "method": "Plane-wave PAW calculations in our DFT code, on periodic amorphous cells of about 72 metal atoms, which a learned potential quenched and r²SCAN relaxed. The other methods are single points there, and the nuclei are at rest. DD-PBE0 has 1/ε∞ of exact exchange, and HISS is a double range-separated hybrid. DD-RSH-CAM has Thomas and Fermi's range here, counting the d shells, which isn't fitted to ε(q) as the published method's is. In the gaps that share is 0.252 and that range 1.29 Å⁻¹, while for ε∞ DD-PBE0's share is 1.11 over r²SCAN's ε∞ of the cell. The structures are from the one k-point (¼, ¼, ¼), and the levels and masses from a 2×2×2 mesh that includes Γ. Permittivities are by perturbation theory, with the field on a shifted 2×2×2 mesh. The middle of the smooth cutoff is at 540 eV, or 510 in the hybrids and 570 in TASK, and the ageing's trials were at 330.", "film's_making": "The film is modelled by 7 cubic, periodic and stoichiometric cells of 153 atoms, with no surface and no hydrogen of their own. A learned potential cooled each from a melt, at 30 K/ps from 1,900 to 700 K, at no pressure. Most compositions were cooled more slowly, but those like this one then tend to crystallise. 3 more of this film's cells were dropped for beginning to crystallise. r²SCAN relaxed the cells to zero pressure, though a cube keeps a shear stress of about 1 GPa, and aged them: it put a vacancy (neutral, and +2) or a proton at each O, or a hydride beside each metal atom, relaxed, undid that and relaxed again, and kept any form that was over 0.04 eV lower with no O–O or metal–metal bond. A wider search can still find lower ones. A sputtered or ALD film isn't made so, and its structure may differ.", "definitions": "The gap is from the highest filled level to the lowest empty one. The former is a localised tail state, so it isn't a Tauc gap. An edge's zero is the electrostatic potential within 0.5 Å of the O nuclei, less the free atom's, as a mean. It depends on the PAW datasets, so only changes between films in one method mean anything. Those aren't band offsets, since the zero moves with O's neighbours, as a core level does. The mass is the mean of three at the conduction band's minimum, with no carriers. The ions' part is harmonic and at fixed strain, and one soft mode can raise it greatly, so a film's is its cells' median. A metal atom is bonded to each O within 2.65 Å for In, 2.4 for Ga and 2.5 for Zn. The number of atoms that a state is spread over is the inverse of the sum of their shares' squares. Bragg strength is the mean of the three largest |⟨exp(ik·r)⟩|², and crystal-like atoms are counted by Steinhardt's q₆, each for the more ordered of the cations and the anions. A cell that passed 0.35 or 25% was dropped.", "known_errors": "In one cell of InGaZnO₄, Γ alone gave gaps within 0.05 eV (1.1%) of this mesh's in r²SCAN, TASK, HSE06, PBE0, DD-RSH-CAM and G₀W₀, and finer meshes raised r²SCAN's ε∞ by 0.4%. G₀W₀'s gap there, at Γ, was 21% wider from HSE06 than from r²SCAN. Before any ageing, eight cells of InGaZnO₄ that were three times as large had mean gaps at Γ 11 ± 4% narrower in r²SCAN and 7 ± 2% in HSE06 than eight of this size (with standard errors). So the gap isn't converged in size, probably since a larger cell holds a deeper tail state. In r²SCAN those cells were 1.3 ± 0.8% denser, and their mean bonds 0.1 to 0.2% longer. For ten cells drawn at random across the films, r²SCAN in VASP (at 600 eV, with its own PAW datasets) gave gaps at Γ 1.2 to 2.7% narrower than our DFT code's, and pressures of 0.8 to 1.1 GPa, which our DFT code's stiffnesses turn into 0.8 to 1.2% more volume. With harder datasets, at 750 eV and Γ alone, one of them had −0.6 GPa.", "lab_check": "Against measured films, r²SCAN's densities of InGaZnO₄, In₂O₃ and Ga₂O₃ were 2.3% off and the peaks of six bond lengths 0.9% (root mean squares), within our bars of 5 and 2%. Ten measured gaps, of eight compositions from In:Ga:Zn 1:0:1 to Ga₂O₃, were compared with the nearest of ours. On average HSE06's were 21% too narrow, which misses our bar of 15%, r²SCAN's 56%, TASK's 25% and those of G₀W₀ on r²SCAN 6%, while HISS's were 8% too wide, DD-PBE0's 9% and DD-RSH-CAM's 34%. A measured gap is an extrapolated onset, which leaves out the tail states that set these. HSE06's changes with composition were off by 18% of the measured changes (0.14 eV), within our bar of 50%. With no bar set, for InGaZnO₄ and Ga₂O₃ the root of DD-PBE0's ε∞ was 3 to 5% under the refractive index at 620 to 980 nm, and that ε∞ with the ions' part was 1 and 10% over the static permittivity. The masses and edges weren't checked.", "cell": 2, "structure_in_r²SCAN": {"cube's_side_Å": 12.2725, "positions_Å": ["In 6.160 2.493 5.044", "In 3.220 2.236 6.571", "In 9.883 6.740 3.749", "In 9.638 11.929 9.133", "In 3.722 4.159 3.881", "In 3.623 7.983 9.176", "In 4.059 4.725 9.762", "In 9.398 2.050 7.034", "In 11.023 10.244 5.225", "In 6.767 9.341 3.740", "In 3.807 7.497 2.434", "In 6.809 6.373 8.654", "In 8.889 8.280 6.940", "In 11.086 10.494 11.816", "In 9.043 1.615 0.469", "In 0.721 2.782 8.774", "In 10.544 4.567 0.804", "In 3.621 11.229 7.808", "Zn 3.197 3.150 0.428", "Zn 9.072 8.157 0.726", "Zn 3.296 10.247 3.251", "Zn 2.058 0.529 0.082", "Zn 3.812 8.593 5.572", "Zn 10.350 6.644 10.289", "Zn 6.284 0.514 8.125", "Zn 0.167 0.157 7.477", "Zn 9.463 10.754 2.504", "Zn 10.524 5.034 7.793", "Zn 0.111 1.770 5.096", "Zn 6.239 6.321 5.142", "Zn 1.077 5.908 2.303", "Zn 0.552 7.954 10.814", "Zn 0.698 4.652 11.405", "Zn 11.814 1.485 11.549", "Zn 3.224 1.569 9.945", "Zn 11.405 6.984 6.351", "Zn 5.592 7.911 11.488", "Zn 1.103 11.485 10.057", "Zn 9.976 2.961 10.098", "Zn 1.054 4.710 5.875", "Zn 7.578 10.520 12.134", "Zn 8.400 8.589 10.208", "Zn 8.110 5.630 11.815", "Zn 6.499 10.248 9.298", "Zn 7.125 3.194 10.966", "Zn 8.019 11.453 5.900", "Zn 5.736 2.214 1.696", "Zn 8.408 4.896 5.889", "Zn 5.718 1.009 11.187", "Zn 4.061 5.564 6.884", "Zn 11.135 9.186 8.817", "Zn 6.032 9.028 6.896", "Zn 0.217 11.824 2.335", "Zn 1.043 7.827 4.562", "Zn 10.090 0.885 3.772", "Zn 10.885 3.936 4.355", "Zn 2.834 6.508 12.131", "Zn 0.931 6.273 8.473", "Zn 5.225 11.091 1.420", "Zn 3.187 1.068 2.905", "Zn 2.325 9.332 0.256", "Zn 5.389 4.989 0.638", "Zn 1.593 11.412 5.124", "Zn 7.987 4.190 2.872", "Zn 1.271 9.340 7.375", "Zn 7.161 0.340 2.985", "Zn 4.938 11.945 5.105", "Zn 0.303 2.677 2.127", "Zn 4.214 10.982 10.925", "Zn 7.145 6.743 2.400", "Zn 6.428 3.135 7.984", "Zn 12.240 8.620 1.958", "O 7.519 9.478 5.686", "O 10.357 7.005 8.030", "O 9.395 11.346 4.463", "O 10.289 2.233 5.174", "O 2.035 1.911 1.492", "O 5.176 6.740 9.949", "O 4.864 10.088 4.543", "O 5.726 7.521 3.441", "O 7.051 10.699 2.248", "O 9.412 3.649 8.425", "O 3.911 9.622 1.501", "O 7.105 2.540 3.139", "O 10.950 1.149 8.217", "O 8.340 6.372 10.082", "O 3.885 1.552 11.762", "O 7.260 5.256 1.241", "O 8.986 0.476 2.199", "O 4.950 9.396 10.125", "O 2.939 3.064 8.783", "O 12.245 6.143 10.392", "O 2.777 5.782 3.197", "O 3.289 9.167 7.430", "O 4.349 0.064 9.398", "O 1.513 11.196 8.177", "O 5.500 4.539 4.896", "O 5.878 11.441 11.883", "O 6.699 0.342 4.904", "O 5.260 1.828 6.947", "O 7.920 5.769 4.100", "O 11.471 10.994 9.841", "O 10.315 8.625 10.530", "O 2.073 11.705 3.227", "O 8.258 0.285 7.532", "O 5.035 7.333 6.405", "O 0.237 9.105 0.113", "O 8.930 3.732 11.630", "O 0.960 6.664 6.109", "O 9.938 4.701 2.801", "O 2.756 8.493 4.001", "O 2.954 4.281 5.978", "O 8.163 10.745 10.128", "O 7.676 6.475 6.737", "O 1.165 1.873 6.881", "O 0.172 4.568 7.750", "O 11.464 10.198 2.891", "O 7.376 8.498 11.932", "O 12.258 12.124 0.368", "O 10.329 5.333 5.637", "O 2.900 6.105 8.505", "O 1.260 1.168 10.303", "O 3.233 12.180 5.990", "O 10.265 8.187 5.273", "O 7.680 3.182 6.386", "O 5.493 4.781 8.107", "O 10.119 10.047 7.382", "O 9.864 1.046 10.869", "O 4.683 6.813 0.603", "O 0.519 3.623 4.313", "O 9.386 10.156 0.645", "O 6.975 1.859 0.220", "O 8.589 8.088 2.651", "O 1.924 7.507 1.330", "O 9.889 6.447 0.159", "O 12.107 12.075 5.613", "O 5.551 4.218 11.152", "O 2.535 8.035 10.959", "O 5.024 0.482 2.396", "O 11.954 1.179 3.219", "O 6.661 1.905 9.536", "O 2.671 4.670 11.493", "O 0.761 9.571 5.549", "O 4.486 3.703 1.816", "O 0.374 4.563 1.127", "O 3.890 2.133 4.426", "O 10.921 2.501 0.873", "O 11.985 7.121 3.176", "O 2.400 11.056 11.512", "O 5.751 10.899 7.546", "O 0.617 8.269 8.790", "O 11.895 3.269 10.522", "O 7.317 8.532 8.459"], "greatest_shear_stress_from_being_held_cubic_GPa": 1.4}, "network_in_r²SCAN": {"percent_of_atoms_by_their_number_of_bonds": {"In": {"5": 56, "6": 44}, "Zn": {"3": 2, "4": 70, "5": 28}, "O": {"3": 6, "4": 83, "5": 11}}, "bonds'_quartiles_Å": {"In–O": [2.117, 2.156, 2.22], "Zn–O": [1.957, 1.998, 2.053]}, "percent_of_linked_polyhedra_that_share": {"a corner": 82, "an edge": 18, "a face": 0}, "radius_of_a_cell's_widest_void_to_the_nuclei_Å": 2.3, "Bragg_strength": 0.17, "percent_of_crystal-like_atoms": 1, "mean_Bader_charges_e": {"In": 1.92, "Zn": 1.29, "O": -1.28}}, "edge_states_in_HSE06": {"highest_filled": {"atoms_that_it_is_spread_over": 9, "percent_on": {"In": 1, "Zn": 19, "O": 80}}, "lowest_empty": {"atoms_that_it_is_spread_over": 143, "percent_on": {"In": 18, "Zn": 36, "O": 46}}}, "warnings_on_these_values": ["permittivities: soft_polar_mode"], "values": {"gap, in eV": {"r²SCAN": 0.87, "TASK": 1.7, "HSE06": 1.97, "HISS": 2.86, "DD-PBE0": 2.68, "DD-RSH-CAM": 3.54, "G₀W₀ on r²SCAN": 2.31}, "valence edge against a reference at the O atoms, in eV": {"r²SCAN": -9.97, "TASK": -10.45, "HSE06": -10.82, "HISS": -11.81, "DD-PBE0": -11.24, "DD-RSH-CAM": -12.13}, "conduction edge against a reference at the O atoms, in eV": {"r²SCAN": -9.1, "TASK": -8.75, "HSE06": -8.84, "HISS": -8.95, "DD-PBE0": -8.56, "DD-RSH-CAM": -8.6}, "electron's effective mass, in m₀": {"r²SCAN": 0.19, "TASK": 0.246, "HSE06": 0.226}, "optical permittivity ε∞": {"r²SCAN": 4.61, "DD-PBE0": 4.08}, "ions' part of the static permittivity": {"r²SCAN": 11.3}, "density, in g/cm³": {"r²SCAN": 6.19}, "mean In–O bond, in Å": {"r²SCAN": 2.181}, "mean Zn–O bond, in Å": {"r²SCAN": 2.022}, "mean number of bonds of In": {"r²SCAN": 5.44}, "mean number of bonds of Zn": {"r²SCAN": 4.26}, "mean number of bonds of O": {"r²SCAN": 4.05}}, "ageing_in_r²SCAN": {"trials": 315, "of_which_lowered_the_cell": 0, "lower_forms_taken": 0, "each_cell's_fall_in_energy_eV": [0.0], "like_trials_afterwards_at_random_sites": 24, "falls_of_over_0.04_eV_in_those": []}, "note_on_the_runs": "A run of the ageing, or of its test, holds dozens to hundreds of relaxations, of which only the longest gives the steps and atoms below. A figure in a warning there is one run's.", "run_times": ["anneals by molecular dynamics, and relaxations with a learned potential, and not DFT, 3 runs (153 atoms): 149 to 1,010 s each on one shared H100.", "r²SCAN relaxation of the atoms and the volume, in our DFT code (153 atoms): 34 s on 16 vCPUs (AMD EPYC).", "r²SCAN relaxations that age the cell, in our DFT code (152 atoms): 924 s on one H200.", "permittivities by perturbation theory, in r²SCAN and then DD-PBE0, in our DFT code (153 atoms): 126 s on one H200.", "single points in r²SCAN, TASK, HSE06, HISS, DD-PBE0, DD-RSH-CAM, with the search for lower states, in our DFT code (153 atoms): 134 s on one H200.", "G₀W₀ on r²SCAN, in our DFT code (153 atoms): 37 s on one H200.", "effective masses by perturbation theory, in r²SCAN, TASK and HSE06, in our DFT code (153 atoms): 28 s on one H200.", "r²SCAN relaxations that test the cell's ageing, in our DFT code (152 atoms): 75 s on one H200."]}